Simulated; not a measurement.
{"formula": "Tl2CeBiSe4", "space_group": "P2/m", "property": "magnetic ground state among collinear orders", "method": {"name": "r²SCAN+rVV10", "program": "dft", "known_error": "On compounds of Ce, Yb and the actinides in our tests, it told rightly whether a magnet has a net moment or is an antiferromagnet in 29 of 41, and gave moments to 30 of 43 that have no magnetic order. Its competing phases and elements may have used any of our builds. Put on one zero, their energies agreed within 0.13 meV per atom in nine of ten, but about one magnetic run in fifty ended in another state."}, "notes": ["The moments are spins alone, and a site's is that within a sphere whose radius is about 0.4 of its atom's shortest bond.", "r²SCAN leaves the 4f electron of trivalent Ce at the Fermi level, which can make an insulator a metal. A partly filled 4f shell has several states in r²SCAN, and a calculation can end in one that is up to 0.1 eV per atom above the lowest.", "The ground state leaves out spin–orbit coupling, which may narrow or close its gap.", "Beside the open 4f shell of trivalent Ce, Eu or Yb, the gap in r²SCAN+rVV10 usually opens at the 4f levels, and was 4 to 8 times too narrow in our tests on five oxides.", "The moment on Ce is the spin alone, without the orbital moment, which opposes the spin and is usually larger."], "caution": "Some of these results are doubtful; see the notes after them.", "structure": {"cell": {"a": 7.432, "b": 4.292, "c": 7.986, "beta": 108.1}, "sites": [["Tl", "1a", 0, 0, 0], ["Tl", "1e", 0.5, 0.5, 0], ["Ce", "1f", 0, 0.5, 0.5], ["Bi", "1g", 0.5, 0, 0.5], ["Se", "2m", 0.2395, 0, 0.715], ["Se", "2n", 0.2626, 0.5, 0.2841]], "relaxed_in": "r²SCAN+rVV10", "starting_structure": "a calculated one from the Alexandria database"}, "values": {"magnetic_order": "ferromagnetic", "kind_of_order_is_decided_in_this_method": false, "net_moment_μB_per_formula_unit": 1.0, "magnetisation_T": 0.048, "site_moments_μB": {"Ce": 1.01}, "list_of_orders": [{"order": "spins opposed in none of the Ce–Ce pairs at 4.30 Å, none at 7.43 Å and all at 7.98 Å", "energy_meV_per_magnetic_atom": -0.4}, {"order": "spins opposed in none of the Ce–Ce pairs at 4.30 Å, half at 7.43 Å and all at 7.98 Å", "energy_meV_per_magnetic_atom": -0.1}, {"order": "parallel spins", "energy_meV_per_magnetic_atom": 0}, {"order": "spins opposed in none of the Ce–Ce pairs at 4.30 Å, half at 7.43 Å and none at 7.98 Å", "energy_meV_per_magnetic_atom": 0.0}, {"order": "spins opposed in all of the Ce–Ce pairs at 4.30 Å, all at 7.43 Å and all at 7.98 Å", "energy_meV_per_magnetic_atom": 2.4}]}, "ground_state": {"method": "r²SCAN+rVV10", "program": "dft", "energy_above_hull_meV_per_atom": 4}, "notes_on_the_results": {"notes": ["By their coarse meshes of k-points, the list's energies can be several meV off.", "The magnetic order is undecided, since the lowest states are too close to rank with confidence. One of them has opposed spins and no net moment, and the values are for another.", "No state is clearly lower than this one, of those found from 13 collinear starts. The list's distances and energies, per Ce, are from rougher runs with fewer k-points, on the structure relaxed from parallel spins. With the two compared states relaxed and with the full k-points, the best other state lies 0.3 meV per Ce lower. That is so slight that parallel spins are shown by convention. The list leaves out further states, from +0.1 up.", "Its bands and formation energy have no values with spin–orbit coupling, since the further runs for that didn't find the crystal's gap again, even without the coupling.", "The sizes of their spin moments in μB with the coupling, and in brackets without it, are: Ce 0.95 (0.95), net 0.92 (0.96) per formula unit."]}}